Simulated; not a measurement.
{"series": "Wet etching by H₃PO₄, with 3 further water molecules: M(OSiH₃)₂(OH)–OSiH₃", "what_changes": "the element M", "about": "These values are gathered from the members' own records, and the series may have further members that aren't given here. A pair of members is compared in the methods that have both. The methods disagree on it if two put it in opposite orders, each by more than any stated margin, and it's otherwise too close to tell if one is within that margin. Signs are counted likewise. A percentage is null where the mean size is within the margin. Agreement between methods doesn't show that they're right.", "quantities": [{"quantity": "the free-energy barrier at 25 °C, in kJ/mol, as the largest rise from the separate reactants, their complex or an intermediate", "methods_and_checks": ["Each cluster is a free molecule, whose name gives the bond that breaks after a dash, or as atoms 1 and 2 of its SMILES, and one step's rate isn't a film's etch rate. The functionals' values are def2-TZVPD single points by PySCF 2.15.1, in SMD water unless another continuum is named, on B3LYP-D4's structures, which a learned potential proposed, and with B3LYP-D4's vibrations. Any CCSD(T) is Psi4 1.11's DLPNO, with MP2's correction to the basis limit and ωB97M-V's solvation. The separate reactants are the cluster alone, and the etchant with its waters, each at 1 mol/L but for water, which is pure. Every method's barrier is along the path whose top is the lowest found by ωB97M-V, though it may start from a minimum beside that path, and every method's highest free energy is on that same path, which needn't be the lowest by the other methods. These calculations missed their check against measurements. ωB97M-V's barriers are 13 kJ/mol (17%) off on average for molecules in water, and order 49 of 53 clearly different pairs rightly, but its differences are about as far off as the measured ones are large. Against films' etch rates it's 27 kJ/mol (30%) off for Si, Ge and their compounds, and 44 (54%) too low for metals' oxides. It orders only 24 of 35 clear pairs of films rightly, and wrongly makes nitride faster than silica in dilute HF, and Ge slower than Si in H₂O₂.", {"for": ["Ti(OSiH₃)₂(OH)–OSiH₃", "Zr(OSiH₃)₂(OH)–OSiH₃", "Hf(OSiH₃)₂(OH)–OSiH₃"], "about": "A metal starts with at most four neighbours here, fewer than it has in many solids, and so may react far more easily than its film. Its levels include its uptake of water, which is taken to be fast, so they aren't like for like with a nonmetal's. It can take up only the case's own few waters, which it shares with any second metal, so it may still have too few."}], "members": [{"member": "Si(OSiH₃)₂(OH)–OSiH₃", "note": "Associative.", "ωB97M-V": 74.6, "PBE0-D3(BJ)": 75.9, "r²SCAN-D4": 74.3, "LC-ωPBE-D3(BJ)": 75.0, "ωB97M-V in C-PCM": 75.4}, {"member": "Ti(OSiH₃)₂(OH)–OSiH₃", "note": "Binding first. Its record lists a doubt.", "ωB97M-V": 53.0, "PBE0-D3(BJ)": 36.8, "r²SCAN-D4": 50.7, "LC-ωPBE-D3(BJ)": 43.5, "ωB97M-V in C-PCM": 58.9}, {"member": "Zr(OSiH₃)₂(OH)–OSiH₃", "note": "Binding first.", "ωB97M-V": 52.1, "PBE0-D3(BJ)": 59.3, "r²SCAN-D4": 55.0, "LC-ωPBE-D3(BJ)": 53.7, "ωB97M-V in C-PCM": 66.3}, {"member": "Hf(OSiH₃)₂(OH)–OSiH₃", "note": "Binding first.", "ωB97M-V": 57.0, "PBE0-D3(BJ)": 61.4, "r²SCAN-D4": 56.1, "LC-ωPBE-D3(BJ)": 59.2, "ωB97M-V in C-PCM": 64.6}], "agreement": {"margin": 4.0, "all methods": {"on_each_member's_sign": {"agree": 4, "disagree": 0}, "on_each_pair's_order": {"agree": 3, "disagree": 0, "too_close_to_tell": 3}}, "PBE0-D3(BJ) against ωB97M-V": {"on_each_member's_sign": {"agree": 4, "disagree": 0}, "on_each_pair's_order": {"agree": 3, "disagree": 0, "too_close_to_tell": 3}, "mean_difference": -0.825, "mean_absolute_difference_as_percent_of_the_mean_size": 12.3, "mean_absolute_difference_in_changes_between_members_as_percent_of_their_mean_size": 102.5}, "r²SCAN-D4 against ωB97M-V": {"on_each_member's_sign": {"agree": 4, "disagree": 0}, "on_each_pair's_order": {"agree": 3, "disagree": 0, "too_close_to_tell": 3}, "mean_difference": -0.15, "mean_absolute_difference_as_percent_of_the_mean_size": 2.7, "mean_absolute_difference_in_changes_between_members_as_percent_of_their_mean_size": 22.7}, "LC-ωPBE-D3(BJ) against ωB97M-V": {"on_each_member's_sign": {"agree": 4, "disagree": 0}, "on_each_pair's_order": {"agree": 4, "disagree": 0, "too_close_to_tell": 2}, "mean_difference": -1.32, "mean_absolute_difference_as_percent_of_the_mean_size": 5.8, "mean_absolute_difference_in_changes_between_members_as_percent_of_their_mean_size": 50.8}, "ωB97M-V in C-PCM against ωB97M-V": {"on_each_member's_sign": {"agree": 4, "disagree": 0}, "on_each_pair's_order": {"agree": 3, "disagree": 0, "too_close_to_tell": 3}, "mean_difference": 7.12, "mean_absolute_difference_as_percent_of_the_mean_size": 12.0, "mean_absolute_difference_in_changes_between_members_as_percent_of_their_mean_size": 58.6}}}, {"quantity": "the path's highest free energy above the separate reactants at 25 °C, in kJ/mol", "methods_and_checks": ["Each cluster is a free molecule, whose name gives the bond that breaks after a dash, or as atoms 1 and 2 of its SMILES, and one step's rate isn't a film's etch rate. The functionals' values are def2-TZVPD single points by PySCF 2.15.1, in SMD water unless another continuum is named, on B3LYP-D4's structures, which a learned potential proposed, and with B3LYP-D4's vibrations. Any CCSD(T) is Psi4 1.11's DLPNO, with MP2's correction to the basis limit and ωB97M-V's solvation. The separate reactants are the cluster alone, and the etchant with its waters, each at 1 mol/L but for water, which is pure. Every method's barrier is along the path whose top is the lowest found by ωB97M-V, though it may start from a minimum beside that path, and every method's highest free energy is on that same path, which needn't be the lowest by the other methods. These calculations missed their check against measurements. ωB97M-V's barriers are 13 kJ/mol (17%) off on average for molecules in water, and order 49 of 53 clearly different pairs rightly, but its differences are about as far off as the measured ones are large. Against films' etch rates it's 27 kJ/mol (30%) off for Si, Ge and their compounds, and 44 (54%) too low for metals' oxides. It orders only 24 of 35 clear pairs of films rightly, and wrongly makes nitride faster than silica in dilute HF, and Ge slower than Si in H₂O₂.", {"for": ["Ti(OSiH₃)₂(OH)–OSiH₃", "Zr(OSiH₃)₂(OH)–OSiH₃", "Hf(OSiH₃)₂(OH)–OSiH₃"], "about": "A metal starts with at most four neighbours here, fewer than it has in many solids, and so may react far more easily than its film. Its levels include its uptake of water, which is taken to be fast, so they aren't like for like with a nonmetal's. It can take up only the case's own few waters, which it shares with any second metal, so it may still have too few."}], "members": [{"member": "Si(OSiH₃)₂(OH)–OSiH₃", "ωB97M-V": 74.6, "PBE0-D3(BJ)": 75.9, "r²SCAN-D4": 74.3, "LC-ωPBE-D3(BJ)": 75.0, "ωB97M-V in C-PCM": 75.4}, {"member": "Ti(OSiH₃)₂(OH)–OSiH₃", "ωB97M-V": 30.6, "PBE0-D3(BJ)": 24.9, "r²SCAN-D4": 23.0, "LC-ωPBE-D3(BJ)": 27.1, "ωB97M-V in C-PCM": 28.6}, {"member": "Zr(OSiH₃)₂(OH)–OSiH₃", "ωB97M-V": -15.0, "PBE0-D3(BJ)": -0.4, "r²SCAN-D4": -12.8, "LC-ωPBE-D3(BJ)": -12.7, "ωB97M-V in C-PCM": -25.0}, {"member": "Hf(OSiH₃)₂(OH)–OSiH₃", "ωB97M-V": -22.6, "PBE0-D3(BJ)": -7.6, "r²SCAN-D4": -20.5, "LC-ωPBE-D3(BJ)": -20.3, "ωB97M-V in C-PCM": -33.9}], "agreement": {"margin": 4.0, "all methods": {"on_each_member's_sign": {"agree": 3, "disagree": 0, "too_close_to_tell": 1}, "on_each_pair's_order": {"agree": 6, "disagree": 0}}, "PBE0-D3(BJ) against ωB97M-V": {"on_each_member's_sign": {"agree": 3, "disagree": 0, "too_close_to_tell": 1}, "on_each_pair's_order": {"agree": 6, "disagree": 0}, "mean_difference": 6.3, "mean_absolute_difference_as_percent_of_the_mean_size": 25.6, "mean_absolute_difference_in_changes_between_members_as_percent_of_their_mean_size": 22.4}, "r²SCAN-D4 against ωB97M-V": {"on_each_member's_sign": {"agree": 4, "disagree": 0}, "on_each_pair's_order": {"agree": 6, "disagree": 0}, "mean_difference": -0.9, "mean_absolute_difference_as_percent_of_the_mean_size": 8.5, "mean_absolute_difference_in_changes_between_members_as_percent_of_their_mean_size": 9.4}, "LC-ωPBE-D3(BJ) against ωB97M-V": {"on_each_member's_sign": {"agree": 4, "disagree": 0}, "on_each_pair's_order": {"agree": 6, "disagree": 0}, "mean_difference": 0.375, "mean_absolute_difference_as_percent_of_the_mean_size": 6.0, "mean_absolute_difference_in_changes_between_members_as_percent_of_their_mean_size": 5.7}, "ωB97M-V in C-PCM against ωB97M-V": {"on_each_member's_sign": {"agree": 4, "disagree": 0}, "on_each_pair's_order": {"agree": 6, "disagree": 0}, "mean_difference": -5.62, "mean_absolute_difference_as_percent_of_the_mean_size": 16.9, "mean_absolute_difference_in_changes_between_members_as_percent_of_their_mean_size": 13.1}}}, {"quantity": "the free energy of the whole reaction with the neutral reagent, between separate molecules with no explicit water at 25 °C, in kJ/mol", "methods_and_checks": ["Each cluster is a free molecule, whose name gives the bond that breaks after a dash, or as atoms 1 and 2 of its SMILES, and one step's rate isn't a film's etch rate. The functionals' values are def2-TZVPD single points by PySCF 2.15.1, in SMD water unless another continuum is named, on B3LYP-D4's structures, which a learned potential proposed, and with B3LYP-D4's vibrations. Any CCSD(T) is Psi4 1.11's DLPNO, with MP2's correction to the basis limit and ωB97M-V's solvation. The separate reactants are the cluster alone, and the etchant with its waters, each at 1 mol/L but for water, which is pure.", "Against eight measured equilibria, ωB97M-V's net reactions are 28 kJ/mol (109%) too favourable for the four in which HF replaces a borate's OH, and 6 (47%) off on average for the rest."], "members": [{"member": "Si(OSiH₃)₂(OH)–OSiH₃", "ωB97M-V": 7.9, "PBE0-D3(BJ)": 8.6, "r²SCAN-D4": 9.6, "LC-ωPBE-D3(BJ)": 6.5, "CCSD(T)": 9.9, "ωB97M-V in C-PCM": 12.2}, {"member": "Ti(OSiH₃)₂(OH)–OSiH₃", "ωB97M-V": 6.8, "PBE0-D3(BJ)": 6.0, "r²SCAN-D4": 8.1, "LC-ωPBE-D3(BJ)": 4.1, "CCSD(T)": 8.1, "ωB97M-V in C-PCM": 15.3}, {"member": "Zr(OSiH₃)₂(OH)–OSiH₃", "ωB97M-V": -2.3, "PBE0-D3(BJ)": -3.5, "r²SCAN-D4": -0.1, "LC-ωPBE-D3(BJ)": -5.7, "CCSD(T)": -2.0, "ωB97M-V in C-PCM": 11.6}, {"member": "Hf(OSiH₃)₂(OH)–OSiH₃", "ωB97M-V": -4.2, "PBE0-D3(BJ)": -5.9, "r²SCAN-D4": -1.9, "LC-ωPBE-D3(BJ)": -7.8, "CCSD(T)": -4.0, "ωB97M-V in C-PCM": 10.6}], "agreement": {"margin": 4.0, "all methods": {"on_each_member's_sign": {"agree": 2, "disagree": 2}, "on_each_pair's_order": {"agree": 1, "disagree": 0, "too_close_to_tell": 5}}, "PBE0-D3(BJ) against ωB97M-V": {"on_each_member's_sign": {"agree": 3, "disagree": 0, "too_close_to_tell": 1}, "on_each_pair's_order": {"agree": 4, "disagree": 0, "too_close_to_tell": 2}, "mean_difference": -0.75, "mean_absolute_difference_as_percent_of_the_mean_size": 20.8, "mean_absolute_difference_in_changes_between_members_as_percent_of_their_mean_size": 16.7}, "r²SCAN-D4 against ωB97M-V": {"on_each_member's_sign": {"agree": 2, "disagree": 0, "too_close_to_tell": 2}, "on_each_pair's_order": {"agree": 4, "disagree": 0, "too_close_to_tell": 2}, "mean_difference": 1.87, "mean_absolute_difference_as_percent_of_the_mean_size": 35.4, "mean_absolute_difference_in_changes_between_members_as_percent_of_their_mean_size": 7.7}, "LC-ωPBE-D3(BJ) against ωB97M-V": {"on_each_member's_sign": {"agree": 3, "disagree": 0, "too_close_to_tell": 1}, "on_each_pair's_order": {"agree": 4, "disagree": 0, "too_close_to_tell": 2}, "mean_difference": -2.78, "mean_absolute_difference_as_percent_of_the_mean_size": 52.4, "mean_absolute_difference_in_changes_between_members_as_percent_of_their_mean_size": 16.1}, "CCSD(T) against ωB97M-V": {"on_each_member's_sign": {"agree": 2, "disagree": 0, "too_close_to_tell": 2}, "on_each_pair's_order": {"agree": 4, "disagree": 0, "too_close_to_tell": 2}, "mean_difference": 0.95, "mean_absolute_difference_as_percent_of_the_mean_size": 17.9, "mean_absolute_difference_in_changes_between_members_as_percent_of_their_mean_size": 14.1}, "ωB97M-V in C-PCM against ωB97M-V": {"on_each_member's_sign": {"agree": 2, "disagree": 1, "too_close_to_tell": 1}, "on_each_pair's_order": {"agree": 1, "disagree": 0, "too_close_to_tell": 5}, "mean_difference": 10.4, "mean_absolute_difference_as_percent_of_the_mean_size": 195.8, "mean_absolute_difference_in_changes_between_members_as_percent_of_their_mean_size": 81.3}}}]}